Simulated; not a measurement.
{"formula": "NaCr(CO3)(SO4)", "space_group": "P2_1", "property": "refractive index and optical absorption", "method": {"name": "r²SCAN+U by independent particles, moved to HSE06's gap, without excitons, local fields, phonons or spin–orbit coupling", "program": "dft", "known_error": "We have no test on magnets, and in our tests on 54 other crystals with direct gaps over 1.2 eV, it missed the refractive index measured below the gap by 3% on average."}, "notes": ["In a magnet one shift for all transitions is crude, and those within an ion's own shell, which colour many such crystals, are missing.", "The onsets share the error of HSE06's gap. In our tests on 44 magnetic insulators of 3d metals, HSE06 missed the measured gap, mostly an edge of absorption, by 0.7 eV on average, and was usually too wide.", "The remaining notes are on the crystal's structure and ground state.", "In our tests on oxides, the gap in r²SCAN with a U missed measured ones by 0.5 eV on average, and was about as often too wide as too narrow.", "r²SCAN+U can choose the wrong magnetic order, or give one to a crystal that really has none."], "structure": {"cell": {"a": 4.878, "b": 6.294, "c": 9.047, "beta": 92.25}, "sites": [["Na", "2a", 0.0269, 0, 0.3972], ["Cr", "2a", 0.254, 0.6009, 0.1646], ["C", "2a", 0.4179, 0.5922, 0.4152], ["S", "2a", 0.2873, 0.103, 0.0768], ["O", "2a", 0.1167, 0.1043, 0.9408], ["O", "2a", 0.1533, 0.6113, 0.3748], ["O", "2a", 0.2298, 0.2854, 0.1733], ["O", "2a", 0.2291, 0.9162, 0.1701], ["O", "2a", 0.4212, 0.6012, 0.9633], ["O", "2a", 0.43, 0.0958, 0.6998], ["O", "2a", 0.4988, 0.5706, 0.5451]], "relaxed_in": "r²SCAN+U (U = 1 eV on Cr)", "starting_structure": "a calculated one from the Alexandria database"}, "values": {"refractive_index_at_long_wavelengths": 1.64, "electronic_permittivity": 2.68, "refractive_index_at_589_nm": 1.66, "refractive_index_at_589_nm_by_polarisation": {"along b": 1.58, "at 15° from a": 1.62, "at 17° from c": 1.76}, "birefringence_at_long_wavelengths": 0.168, "birefringence_at_589_nm": 0.181, "abbe_number": 45, "onset_of_direct_absorption_at_1_per_μm_eV": 5.3, "onset_above_band_gap_eV": 0.42, "onset_of_direct_absorption_at_10_per_μm_eV": 5.77, "direct_absorption_at_589_nm_per_μm": 0, "efficiency_of_an_ideal_solar_cell_0.5_μm_thick_by_direct_absorption_percent": 0.0}, "ground_state": {"method": "r²SCAN+U", "program": "dft", "energy_above_hull_meV_per_atom": 66, "magnetic_order": "antiferromagnetic"}, "notes_on_the_results": {"notes": ["Every transition is moved up by 1.56 eV, which makes the least direct gap 4.91 eV, as in HSE06. The band gap in HSE06 is 4.88 eV, and without phonons nothing is absorbed between the two.", "The transition across r²SCAN+U's least direct gap is weak: its Kane energy 2|p|²/m is 0.01 eV, as a mean over polarisations. The first transition at that point whose mean Kane energy is 1 eV or more lies 2.64 eV higher.", "Direct absorption that is under 1 per μm, but can still matter in a thick piece, begins at the least direct gap of 4.91 eV.", "Some polarisation reaches 1 per μm at 4.98 eV, and at 5.44 eV all of them do, a spread of 0.46 eV. The first polarisation lies at 22° from b and the last at 26° from a, 81° apart. In between, the strongest absorption falls back to 0.56 per μm, at 5.25 eV.", "Up to 12 eV, the mean ε₂, smoothed by 0.1 eV, has peaks of 1.7 at 6.1 eV, 2.0 at 7.5 eV and 2.4 at 9.7 eV."]}, "run_times": {"this_property": ["HSE06 single point with band energies (44 atoms, 8 k-points, bands at 4 k-points, spin-polarised): 2.0 min on 16 vCPUs (Intel Xeon).", "r²SCAN+U single point with independent-particle optics (44 atoms, 64 k-points, 293 bands, k·p interpolation between the k-points, spin-polarised): 9.5 min on 16 vCPUs (Intel Xeon).", "r²SCAN+U single point with independent-particle optics (44 atoms, 64 k-points, 1 k-point for the optics, 87 empty bands, spin-polarised): 2.8 min on 16 vCPUs (Intel Xeon).", "Together these used 3.8 vCPU-hours."]}}